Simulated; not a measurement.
{"formula": "Mg4PdPtSi2", "space_group": "P-6m2", "property": "plasma frequency and Fermi velocity", "method": {"name": "r²SCAN", "program": "The DFT code and BoltzTraP2 26.3.1", "known_error": "In our tests on 28 metals, its plasma frequencies missed the measured ones by 13% in the median and were mostly too high, most of all in the magnets Fe and FeSn, at 1.7 and 2.6 times the measured."}, "notes": ["BoltzTraP2 interpolated the bands from 135 irreducible k-points. The sums over the Fermi surface are at 300 K, without spin–orbit coupling. The plasma frequency is Drude's, unscreened. All electrons are taken to have one mean free path λ, which isn't calculated. Correlations that make electrons heavier are left out."], "values": {"plasma_frequency_eV": 4.77, "rms_fermi_velocity_1e5_m_per_s": 7.57, "resistivity_times_mean_free_path_1e-16_ohm_m2": 18.5, "lowest_plasma_frequency_eV": 2.36, "highest_plasma_frequency_eV": 5.6, "resistivity_times_mean_free_path_along_best_axis_1e-16_ohm_m2": 14.1, "resistivity_times_mean_free_path_along_worst_axis_1e-16_ohm_m2": 50.9}, "structure": {"cell": {"a": 4.279, "c": 8.559}, "sites": [["Mg", "2g", 0, 0, 0.3354], ["Mg", "2h", "1/3", "2/3", 0.1648], ["Pd", "1a", 0, 0, 0], ["Pt", "1d", "1/3", "2/3", 0.5], ["Si", "1e", "2/3", "1/3", 0], ["Si", "1f", "2/3", "1/3", 0.5]], "relaxed_in": "r²SCAN", "starting_structure": "a calculated one from the Open Quantum Materials Database"}, "ground_state": {"method": "r²SCAN", "program": "dft", "energy_above_hull_meV_per_atom": 21, "magnetic_order": "none"}, "notes_on_the_results": {"notes": ["The plasma frequency is 5.60 eV in the ab plane and 2.36 along c, with a root mean square of 4.77. On their own k-mesh, these sums have 0.26 states per eV and atom at the Fermi level.", "The resistivity times λ is 14.1 × 10⁻¹⁶ Ω m² in the ab plane and 50.9 along c, with a harmonic mean of 18.5."]}, "run_times": {"this_property": ["r²SCAN single point with band energies, 2 runs (8 atoms, 405 k-points): 15 s (bands at 64 k-points) and 20 s (bands at 135 k-points) on 4 vCPUs (AMD EPYC).", "r²SCAN single point with band energies (8 atoms, 405 k-points, bands at 320 k-points): 13 s on 16 vCPUs (AMD EPYC).", "BoltzTraP2, band interpolation and Boltzmann transport, 2 runs (8 atoms, 6 bands): 9 s (135 irreducible k-points) and 10 s (64 irreducible k-points) on 4 vCPUs (AMD EPYC).", "Together these used 7.1 vCPU-minutes."]}}